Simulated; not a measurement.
{"formula": "ScRhIn", "space_group": "Pnma", "property": "Bader charges", "method": {"name": "r²SCAN, with Bader's analysis of the density", "program": "our DFT code", "known_error": "In our tests on over 100 crystals, our DFT code's and VASP's mean charges of an element differed by 0.01 e in the median, and by about 0.3 e at most, in perchlorates, where our DFT code's match a calculation with all the electrons."}, "notes": ["A Bader charge is not an oxidation state: in a salt it's usually smaller, and in an alloy it also counts how the atoms share the space.", "Our own script averages the atoms' charges, and gives any maximum of the density on a bond between two like atoms of a non-metal or metalloid to those atoms.", "Electrons between the atoms, as in an electride, count as an atom's unless the density has a maximum there."], "values": {"mean_charges_e": {"Sc": 1.58, "Rh": -1.57, "In": 0.0}, "mean_basin_volumes_Å3": {"Sc": 11.6, "Rh": 24.8, "In": 21.1}}, "structure": {"cell": {"a": 6.61, "b": 3.908, "c": 8.902}, "sites": [["Sc", "4c", 0.0266, 0.25, 0.1801], ["Rh", "4c", 0.2526, 0.25, 0.8424], ["In", "4c", 0.1575, 0.25, 0.5509]], "relaxed_in": "r²SCAN", "starting_structure": "a calculated one from the Alexandria database"}, "ground_state": {"method": "r²SCAN", "program": "our DFT code", "energy_above_hull_meV_per_atom": 71, "magnetic_order": "none"}, "run_times": {"this_property": ["Our DFT code, r²SCAN single point with Bader charges (12 atoms, 360 k-points): 62 s on 4 vCPUs (Intel Xeon)."]}}